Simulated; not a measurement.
{"formula": "V5Ge3", "space_group": "I4/mcm", "property": "relaxed structure and ground state", "method": {"name": "SCAN", "program": "VASP 6.6.1", "in_general": "The crystal is relaxed with density functional theory in VASP, a plane-wave PAW code, using SCAN, a meta-GGA functional, with spin. DFT starts from a learned potential's guess (PET-MAD or PET-OMat) where that lies near the starting structure, and from the starting structure too where the guess goes far. A few collinear magnetic orders are tried wherever a moment survives, and the relaxation keeps the starting symmetry unless such an order lowers it. All this is at 0 K, for perfectly ordered crystals, without zero-point energy, spin–orbit coupling, a Hubbard U or long-range dispersion forces. VASP gives the energies, forces and stresses, and our own optimiser moves the atoms and the cell, with the stress corrected for the finite cutoff."}, "values": {"volume_Å3_per_atom": 13.56, "density_g_per_cm3": 7.23, "formation_energy_eV_per_atom": -0.467, "band_gap_eV": 0.0, "magnetic_order": "antiferromagnetic", "net_spin_moment_μB_per_formula_unit": 0.0, "largest_atomic_spin_moment_μB": 0.8}, "structure": {"cell": {"a": 9.52, "c": 4.788}, "sites": [["V", "4b", 0, 0.5, 0.25], ["V", "16k", 0.0764, 0.228, 0], ["Ge", "4a", 0, 0, 0.25], ["Ge", "8h", 0.1652, 0.6652, 0]], "relaxed_in": "SCAN", "starting_structure": "a calculated one from the Materials Project", "before_relaxation": {"space_group": "I4/mcm", "cell": {"a": 9.576, "c": 4.853}, "sites": [["V", "4b", 0, 0.5, 0.25], ["V", "16k", 0.0749, 0.2286, 0], ["Ge", "4a", 0, 0, 0.25], ["Ge", "8h", 0.1664, 0.6664, 0]]}}, "notes_on_the_results": {"notes": ["Relaxed V₅Ge₃: space group I4/mcm, 16 atoms in the primitive cell, 13.56 Å³ per atom, 7.23 g/cm³", "Neighbours: V1 has 10 V (2 at 2.39 and 8 at 2.94 Å) and 4 Ge at 2.53 Å. V2 has 6 Ge at 2.51 to 2.73 Å and 9 V at 2.63 to 3.24 Å. Ge1 has 2 Ge at 2.39 Å and 8 V at 2.58 Å. Ge2 has 10 V (2 at 2.51, 4 at 2.53 and 4 at 2.73 Å).", "Formation energy: −0.467 eV per atom, from bcc V (space group Im-3m, ferromagnetic in SCAN, unlike the real metal) and Ge (space group Fd-3m).", "Magnetism: antiferromagnetic, with no net moment. Spins are opposed in all of the V2–V2 pairs at 2.63 Å and in all at 2.80 Å. The moments within atomic spheres, whose radii are about 0.4 of each atom's shortest bond and so grow with it, are V2 ±0.80 μB. DFT often gives a metal weak moments that the real one lacks, so these may not be real.", "This is the lowest state found from 63 collinear starts (five more did not converge). On the structure relaxed from parallel spins, rougher runs with fewer k-points give the states these energies in meV per magnetic atom, by the share of pairs that are opposed: this order (all of V2–V2 at 2.63 Å, all at 2.79 Å and none at 3.23 Å), −6.0; all of V1–V1 at 2.39 Å, all of V2–V2 at 2.63 Å, all at 2.79 Å and none at 3.23 Å, −4.9; all of V1–V1 at 2.39 Å, all of V2–V2 at 2.63 Å, all at 2.79 Å and none at 3.23 Å (0.2 to 0.6 μB on V), −4.1; no moments, 0. With each relaxed and with the full k-points, this state lies 7.6 meV per magnetic atom below the state without moments. The list leaves out further states, from +0.4 up. The atoms that count as magnetic here are 4/5 of the V.", "Band gap (SCAN): none, so it is a metal. The density of states at the Fermi level, averaged over about 0.1 eV, is 0.38 per eV per atom."]}, "run_times": {"this_calculation": ["VASP, SCAN single point, 3 runs (16 atoms, light settings): from 9.4 min to 20 min (both of those: 24 k-points, spin-polarised) on 4 vCPUs, summing to 41 min.", "VASP, SCAN single point, 64 runs: from 7.9 min to 4.9 h (both of those: 16 atoms, 160 k-points, spin-polarised, light settings) on 16 vCPUs, summing to 71 h.", "The learned potential PET-OMat, finite-difference Hessian to precondition DFT's relaxation, 5 runs (16 atoms): 8 to 13 s each on 4 vCPUs, summing to 52 s.", "VASP, SCAN relaxation, 2 runs (16 atoms, 4 steps): 15 min (96 k-points) and 38 min (160 k-points) on 16 vCPUs.", "VASP, SCAN relaxation, 3 runs (16 atoms, spin-polarised): from 85 min (160 k-points, 4 steps) to 2.9 h (108 k-points, 4 steps) on 32 vCPUs, summing to 6.0 h.", "VASP, SCAN single point, with its SCF unconverged, 7 runs (16 atoms, 160 k-points, spin-polarised, light settings): 3.3 to 5.9 h each on 16 vCPUs, summing to 36 h.", "VASP, check of an input that wasn't run, unfinished, 5 runs: 2 to 3 s each on 16 vCPUs, summing to 13 s.", "VASP, SCAN single point, unfinished, 3 runs (spin-polarised, light settings): from 6.0 h (32 atoms, 80 k-points) to 6.0 h (16 atoms, 160 k-points) on 16 vCPUs (AMD EPYC), summing to 18 h.", "VASP, SCAN single point with band energies (16 atoms, 320 k-points, bands at 101 k-points, spin-polarised): 41 min on 32 vCPUs (Intel Xeon).", "Together these used 2225 vCPU-hours."]}}